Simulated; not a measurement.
{"formula": "InSiSe", "space_group": "R-3m", "property": "quasiparticle band gap", "method": {"name": "G₀W₀ from r²SCAN, without phonons or spin–orbit coupling, but for the values that name the coupling", "program": "dft", "known_error": "In our tests on 16 semiconductors with heavy atoms, none an oxide, G₀W₀ from r²SCAN missed the measured band gap by 0.2 eV on average without spin–orbit coupling, and by 0.13 with it."}, "notes": ["For the gap with spin–orbit coupling, each band edge is moved as the coupling moves it in r²SCAN.", "The DFT code gives the quasiparticle levels, and our own scripts extrapolate them in plane waves and k-points and interpolate them onto a denser mesh of k-points.", "Coordinates of k are in the reciprocal axes of the conventional cell."], "caution": "Some of these results are doubtful; see the notes after them.", "structure": {"cell": {"a": 3.942, "c": 35.045}, "sites": [["In", "6c", 0, 0, 0.2511], ["Si", "6c", 0, 0, 0.1772], ["Se", "6c", 0, 0, 0.3784]], "relaxed_in": "r²SCAN+rVV10", "starting_structure": "a guess, made by putting other elements into a structure that a learned potential had relaxed, and scaling its cell"}, "values": {"band_gap_eV": 1.59, "gap_type": "direct", "valence_top_at": "zone-boundary point k = (0, 0, 1.5)", "conduction_bottom_at": "zone-boundary point k = (0, 0, 1.5)", "least_direct_gap_eV": 1.59, "numerical_error_eV": 0.07, "quasiparticle_weight_at_valence_top": 0.77, "quasiparticle_weight_at_conduction_bottom": 0.79, "gap_between_the_same_states_in_r²SCAN_eV": 1.19, "gap_between_the_same_states_with_bare_exchange_eV": 5.9, "band_gap_with_spin_orbit_eV": 1.57, "least_direct_gap_with_spin_orbit_eV": 1.57}, "ground_state": {"method": "r²SCAN+rVV10", "program": "dft", "energy_above_hull_meV_per_atom": 40, "band_gap_eV": 1.16, "magnetic_order": "none"}, "notes_on_the_results": {"notes": ["Those differ slightly, which adds to the error of any difference between the runs, and can by itself fail a check.", "G₀W₀ starts from r²SCAN without rVV10, whose gap on this structure is 1.19 eV.", "On 100 k-points, with the screening and the empty bands cut off at 100 eV, G₀W₀'s gap is an unconverged 1.67 eV. Extrapolating the mesh, from 50 and 100 points, changes that by −0.03 eV. Extrapolating the basis, by runs with harder PAW files and cutoffs of up to 260 eV on a coarser mesh, and by a remainder that is fitted to higher cutoffs in small cells, changes it by −0.06 eV. The numerical error is about ±0.07 eV, mostly from the basis.", "Spin–orbit coupling changes r²SCAN's gap by under 0.02 eV."]}, "run_times": {"this_property": ["G₀W₀@r²SCAN quasiparticle energies with their ground state, 2 runs (6 atoms, 390 bands, 100 eV screening cutoff): 6 s (4 k-points) and 20 s (50 k-points) on 4 vCPUs.", "G₀W₀@r²SCAN quasiparticle energies with their ground state (6 atoms, 100 k-points, 390 bands, 100 eV screening cutoff): 11 s on 16 vCPUs (AMD EPYC).", "G₀W₀@r²SCAN quasiparticle energies with their ground state, 3 runs (6 atoms, 4 k-points): from 15 s (425 bands, 105 eV screening cutoff) to 2.5 min (1,538 bands, 260 eV screening cutoff) on 4 vCPUs (AMD EPYC), summing to 3.4 min.", "r²SCAN+rVV10 single point with band energies (6 atoms, 100 k-points, bands at 16 k-points): 4 s on 4 vCPUs (AMD EPYC).", "r²SCAN single point, 2 runs (6 atoms): 7 s (100 k-points) and 9 s (338 k-points) on 4 vCPUs (AMD EPYC).", "r²SCAN single point with band energies, 3 runs (6 atoms, 100 k-points): from 6 s (bands at 22 k-points) to 8 s (bands at 33 k-points) on 4 vCPUs (AMD EPYC), summing to 22 s.", "r²SCAN+SOC single point with band energies (6 atoms, 100 k-points, with a search for the band edges over many further k-points): 7 s on 16 vCPUs (AMD EPYC).", "Together these used 23 vCPU-minutes."]}}